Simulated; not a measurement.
{"formula": "MnP4", "space_group": "Cc", "property": "surface energy and band edges", "of": {"face": "(0 1 0)", "termination": "2 P, with P at 0.20 Å beneath it as cut"}, "method": {"name": "r²SCAN on a slab, with HSE06 for the band edges that are marked so", "program": "dft", "known_error": "In our tests on ten faces, ionisation energies were on average 0.4 eV off in HSE06 and 0.8 in r²SCAN, and up to 1.1 and 1.7 too low (MgO), and seven faces' affinities 0.3 and 0.4 eV off on average, and up to 0.9 and 1.2; the surface energy is untested."}, "notes": ["The slab has no spin, so any moment that Mn would take up at the face is left out.", "The band edges are the crystal's own, and leave out the face's states in the gap.", "The cut breaks 7.2 Mn–P (2.20 to 2.27 Å) and 7.2 P–P (2.24 to 2.26 Å) bonds per nm², for the two new faces together.", "The slab is bare and stoichiometric. A learned potential (PET-OMat) chose its cut and starting positions, from which r²SCAN relaxed it, with its middle held. A reconstruction may have been missed."], "structure": {"cell": {"a": 5.096, "b": 10.503, "c": 10.859, "beta": 93.82}, "sites": [["Mn", "4a", 0, 0.1, 0], ["Mn", "4a", 0.2184, 0.2278, 0.2217], ["P", "4a", 0.0186, 0.1156, 0.7875], ["P", "4a", 0.0303, 0.4183, 0.7624], ["P", "4a", 0.1873, 0.4498, 0.9573], ["P", "4a", 0.1951, 0.2467, 0.4405], ["P", "4a", 0.2885, 0.0555, 0.5215], ["P", "4a", 0.3033, 0.2533, 0.021], ["P", "4a", 0.4135, 0.1199, 0.7113], ["P", "4a", 0.425, 0.4276, 0.6966]], "relaxed_in": "r²SCAN", "starting_structure": "a calculated one from the Materials Project", "slab": {"atoms": 60, "thickness_A": 15.8, "surface_cell": {"a": 5.1, "b": 10.86, "gamma": 86.2}}}, "values": {"surface_energy_J_per_m2": 1.56, "ionisation_energy_eV": 5.09, "electron_affinity_eV": 4.34, "ionisation_energy_hse06_eV": 5.68, "electron_affinity_hse06_eV": 3.96, "gap_at_face_eV": 0.13, "empty_surface_states_below_conduction_bottom_eV": 0.63, "tensile_surface_stress_averaged_over_directions_N_per_m": 0.4, "outer_atoms_move_out_from_slab_middle_A": {"P": 0.06}}, "ground_state": {"method": "r²SCAN", "program": "dft", "energy_above_hull_meV_per_atom": 0, "magnetic_order": "none"}, "notes_on_the_results": {"notes": ["The remaining notes are on the crystal's structure and ground state.", "At its size, the gap in r²SCAN is typically 20 to 40% too narrow, by our tests, and can be under half the real one."]}, "run_times": {"this_property": ["The learned potential PET-OMat, first guess at the structure, which DFT may not use (20 atoms): 9 s on 4 vCPUs (Intel Xeon).", "The learned potential PET-OMat, screening and relaxations of candidate slabs, 4 runs: from 85 s (at most 200 atoms, 1 face) to 6.1 min (at most 128 atoms, 14 faces) on 16 vCPUs, summing to 13 min.", "r²SCAN single point, 19 runs: from 22 s (40 atoms, 18 k-points, cell with vacuum) to 21 min (200 atoms, 25 k-points, cell with vacuum) on 16 vCPUs (Intel Xeon), summing to 86 min.", "r²SCAN single point, 6 runs: from 23 s (20 atoms, 16 k-points, cell with vacuum) to 5.3 min (20 atoms, 750 k-points) on 4 vCPUs, summing to 13 min.", "r²SCAN relaxation in a fixed cell, 2 runs (20 atoms, cell with vacuum): 46 s (20 k-points, 5 steps) and 69 s (56 k-points, 4 steps) on 4 vCPUs (Intel Xeon 6975P-C).", "r²SCAN relaxation in a fixed cell, 9 runs (cell with vacuum): from 35 s (60 atoms, 15 k-points, 8 steps) to 17 min (200 atoms, 16 k-points, 9 steps) on 16 vCPUs, summing to 42 min.", "HSE06 single point with band energies (20 atoms, 75 k-points, bands at 4 k-points): 1.8 min on 16 vCPUs (Intel Xeon).", "r²SCAN single point with band energies (20 atoms, 75 k-points, bands at 1 k-point): 44 s on 4 vCPUs (Intel Xeon).", "r²SCAN single point with band energies (60 atoms, 18 k-points, bands at 22 k-points, cell with vacuum): 1.7 min on 16 vCPUs (Intel Xeon).", "HSE06 single point, 4 runs (cell with vacuum): from 93 s (20 atoms, 16 k-points) to 10 min (120 atoms, 4 k-points) on 16 vCPUs (Intel Xeon), summing to 20 min.", "Together these used 45 vCPU-hours.", "These runs were for 4 cuts of its faces together."]}}